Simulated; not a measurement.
{"formula": "MgAu8Sn2", "space_group": "Immm", "property": "Bader charges", "method": {"name": "r²SCAN, with Bader's analysis of the density", "program": "our DFT code", "known_error": "In our tests on over 100 crystals, our DFT code's and VASP's mean charges of an element differed by 0.01 e in the median, and by about 0.3 e at most, in perchlorates, where our DFT code's match a calculation with all the electrons."}, "notes": ["Sites are numbered by element in the order of the structure's list, and are given only where an element's atoms differ by 0.05 e or more.", "A Bader charge is not an oxidation state: in a salt it's usually smaller, and in an alloy it also counts how the atoms share the space.", "Our own script averages the atoms' charges, and gives any maximum of the density on a bond between two like atoms of a non-metal or metalloid to those atoms.", "Electrons between the atoms, as in an electride, count as an atom's unless the density has a maximum there.", "The values leave out spin–orbit coupling."], "values": {"mean_charges_e": {"Mg": 1.66, "Au": -0.41, "Sn": 0.8}, "charges_of_unlike_sites_e": {"Au1": -0.47, "Au2": -0.41, "Au3": -0.37}, "mean_basin_volumes_Å3": {"Mg": 5.5, "Au": 20.9, "Sn": 19.8}}, "structure": {"cell": {"a": 4.07, "b": 8.527, "c": 12.214}, "sites": [["Mg", "2a", 0, 0, 0], ["Au", "4h", 0, 0.2638, 0.5], ["Au", "4j", 0.5, 0, 0.1716], ["Au", "8l", 0, 0.2496, 0.1616], ["Sn", "4i", 0, 0, 0.3522]], "relaxed_in": "r²SCAN", "starting_structure": "a calculated one from the Alexandria database"}, "ground_state": {"method": "r²SCAN", "program": "our DFT code", "energy_above_hull_meV_per_atom": 43, "magnetic_order": "none"}, "run_times": {"this_property": ["Our DFT code, r²SCAN single point with Bader charges (11 atoms, 384 k-points): 26 s on 4 vCPUs (AMD EPYC)."]}}